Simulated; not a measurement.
{"formula": "Ir3Ge4", "space_group": "C2/m", "property": "optical response and colour of a metal", "method": {"name": "r²SCAN", "program": "dft", "known_error": "In our tests on 21 metals, its reflectance near 633 nm missed the measured one by 4 percentage points in the median, but by 19 to 28 in copper, TiN and AuAl₂, and in an earlier test by 38 in VN."}, "notes": ["The spectrum is that of independent particles, without local fields or spin–orbit coupling. The free electrons' damping isn't calculated, but taken as 0.1 eV. The transitions between bands are smeared by 0.1 eV, and their lifetimes, which would smooth peaks and dips, are left out.", "A reflectance is a flat surface's at normal incidence, and the colour is that of its mirror reflection in daylight. They and ε are means over polarisations. The film is free-standing and has that mean ε, and the sunlight is AM1.5G. The sphere is far smaller than the wavelength, and a value for a range is a mean over photon energy.", "The lowest plasmon is taken as the first energy at which ε₁ rises through zero with an ε₂ under 2, or under 5 if that zero is sharp. The strongest peak of energy loss can lie far higher. Over 8 eV ε₁ often grazes zero, so the plasmon can be many eV wide, and another zero could have counted. Its energy hasn't been tested against measurement."], "values": {"unscreened_plasma_energy_of_free_electrons_eV": 4.36, "least_unscreened_plasma_energy_over_polarisations_eV": 2.95, "polarisation_of_plasmon_and_onset": "in the direction in which the crystal conducts best", "lowest_plasmon_eV": 20.31, "interband_onset_eV": null, "reflectance_percent": {"450 nm": 45, "550 nm": 45, "633 nm": 42, "650 nm": 42}, "permittivity_at_633_nm": {"ε1": 10, "ε2": 14}, "interband_ε2": {"0.5 eV": 23, "0.75 eV": 18, "1 eV": 15, "1.25 eV": 11, "1.5 eV": 10, "2 eV": 14, "3 eV": 12, "5 eV": 12}, "colour_CIELAB": {"L*": 73, "a*": -2, "b*": 0, "C*": 2}, "sunlight_absorbed_by_an_opaque_piece_percent": 53, "daylight_through_a_10_nm_film_percent": 28, "width_of_hyperbolic_range_eV": 0.0, "absorption_of_a_small_sphere_in_water_um2_per_um3": {"400 to 700 nm": 11, "700 to 1350 nm": 7.1}, "mean_interband_ε2_from_800_to_2500_nm": 15}, "structure": {"cell": {"a": 12.199, "b": 3.59, "c": 6.163, "beta": 114.44}, "sites": [["Ir", "2a", 0, 0, 0], ["Ir", "4i", 0.2551, 0, 0.3049], ["Ge", "4i", 0.1574, 0, 0.843], ["Ge", "4i", 0.403, 0, 0.706]], "relaxed_in": "r²SCAN", "starting_structure": "a calculated one from the Alexandria database"}, "ground_state": {"method": "r²SCAN", "program": "dft", "energy_above_hull_meV_per_atom": 53, "magnetic_order": "none"}, "notes_on_the_results": {"notes": ["The free electrons' plasma energy is 4.36 eV (6.0 along b, 3.6 nearly perpendicular to the ab plane and 2.9 at 6° from a). The plasmon is given for light polarised in the direction in which the crystal conducts best. That polarisation's ε₁ first rises through zero at 1.42 eV, but with an ε₂ of 10 that is too damped to count as a plasmon. The lowest zero that is sharp, or has little loss, is the plasmon at 20.31 eV.", "Up to 8 eV, the mean ε₂ of the transitions between bands has a local peak of 16 at 2.3 eV. For light polarised in the direction in which the crystal conducts best, the ε₂ of the transitions between bands is already over 1 at 0.3 eV, the lowest energy that is looked at, so no onset is given. A clear window, in which it stays under 1 just above the plasmon, is looked for only where the plasmon lies under 5 eV.", "At 633 nm, depending on the polarisation, the reflectance runs from 38 to 47%, a contrast of 9 points.", "Between 0.5 and 5 eV, a small sphere of it in water absorbs with its most prominent peak at 1.33 eV, where its cross-section for each volume is 8.9 μm² per μm³ and ε is −3.3 + 9.9i for the polarisation that absorbs most. By 5 eV that cross-section has risen further, to 39. The sphere's plasmon needs ε₁ near −3.5 and a small ε₂.", "From 4.51 eV to 6.01 eV, ε₁ is negative for one polarisation and positive for another, and that is the widest of several such stretches. But to count as hyperbolic it has to be larger in size than ε₂ in both, and no such range is 0.05 eV wide. Within that stretch it comes nearest at 5.54 eV, where ε is −1.4 + 10i at 7° from c and 1.8 + 13i nearly perpendicular to the bc plane."]}, "run_times": {"this_property": ["r²SCAN single point with independent-particle optics (7 atoms, 480 k-points, 52 empty bands): 21 min on 4 vCPUs (AMD EPYC)."]}}